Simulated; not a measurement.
{"film": "amorphous In₂O₃", "gas": "O₂", "method": "Plane-wave PAW DFT in VASP 6.6.1, at Γ, in fixed periodic cells with one neutral molecule or atom of the gas. The learned potential PET-MAD-S 1.6, with D3, proposed the sites and paths, and chose the optimiser's steps. It knows no spin, so it was shown N₂ in place of O₂. The search can therefore miss places where O₂ takes an electron from the film or reacts with it. Any structure here was then relaxed on r²SCAN+rVV10's own forces, with a cutoff of 400 eV and VASP's standard PAW datasets for most non-metals. Those settings also gave the vibrations, and leave multiple bonds such as N₂'s about 1% too long. Energies are single points at those structures, with more accurate datasets and a cutoff of 600 eV, in r²SCAN+rVV10, rev-vdW-DF2, PBE0-D3(BJ) and r²SCAN. The last lacks long-range dispersion, and any of them may prefer another site or path than the first's. O₂ is held in its triplet. Energies have no zero-point or thermal term, unless they say so.", "cells": "The film is modelled by 6 periodic cells, with no surface, which were chosen from 8 for a low energy and a wide gap. First the learned potential PET-MAD-S 1.6 quenched them from the melt at a median of about 60 K/ps, with springs to keep hot anions from pairing. r²SCAN, in an earlier build of our DFT code, then aged each by keeping whichever of over 100 local disturbances lowered it, and r²SCAN+rVV10 relaxed it to zero stress. This case tried 5 of them, with their atoms relaxed again in VASP.", "check_against_measurements": "This case has no verdict of its own. r²SCAN+rVV10's medians, with zero-point energy, were compared with measurements by marks that were set beforehand. For He, Ne, H₂, O₂, Ar and N₂ in plain, melt-quenched amorphous SiO₂ they're 0.07 eV from silica glass's heats of solution on average, and five bind too strongly. That passes the mark of 0.1 eV, but is 64% of their mean size, so it shows little more than that they're small. SiO₂ of ordinary density that was built by bond switching does the same.", "known_errors": "These are in r²SCAN+rVV10, with percentages of the values' mean size. A case's cells scatter by 0.12 eV (33%) on average, as a standard deviation, so a median of five is itself rough. In cells of 22 films, nearly all of light elements, eight k-points, relaxing at the final settings, or single points in a second code (our DFT code) each moved the value by at most 0.006 eV (under 2%) on average, as did eight copies of the cell with one molecule, in the learned potential. A harder search from another seed found a site more than 0.05 eV lower in 1 of 30 cells, by 0.38 eV (57% of that one).", "film_alone": {"atoms_in_a_cell": {"In": 42, "O": 63}, "density_g_per_cm3": 7.03, "median_gap_at_Γ_eV": {"r²SCAN+rVV10": 1.13, "rev-vdW-DF2": 0.66, "PBE0-D3(BJ)": 2.84, "r²SCAN": 1.17}}, "definitions": "A cell's energy of solution is that of moving one molecule or atom from the vacuum to the lowest site found in that cell, and is negative where it binds. The gas has to stay whole, with no new covalent bond, though it may bind to a metal's ion, and H₂O, NH₃, HF and H₂ to any cation. The potential relaxed it from dozens of starts in each cell, and r²SCAN+rVV10 from the lowest few of those. A real film also has rare sites that cells so small lack, which could hold the first of a gas more tightly. The gas's vibrations are harmonic, with the film held. One whose force constant is negative or under 0.05 eV/Å² is listed as soft, and is raised to that wherever it's used. The film's strain energy is that of its atoms as they stand, with the gas taken away, minus the relaxed film's. Two of the film's atoms count as bonded up to 0.33 Å beyond their covalent radii's sum, but not a metal to a metal, Si or Ge, nor two cations that only share an edge. A bond is listed as broken or made only if their distance also changes by more than 0.5 Å.", "cells_with_a_value": 5, "doubts": ["Some of these results are doubtful; see the notes after them."], "free_gas_in_r²SCAN+rVV10": {"bonds_Å": [1.224], "wavenumbers_per_cm": [1640]}, "median_energy_of_solution_eV": {"r²SCAN+rVV10": 1.47, "rev-vdW-DF2": 1.64, "PBE0-D3(BJ)": 1.95, "r²SCAN": 1.84}, "methods_with_dispersion_agree": {"on_the_sign": true, "spread_eV": 0.48, "as_a_percent_of_r²SCAN+rVV10's": 33}, "r²SCAN+rVV10's_median_with_the_gas's_zero-point_energy_eV": 1.52, "by_cell": {"cell 1": {"energy_above_the_free_gas_eV": {"r²SCAN+rVV10": 1.8, "rev-vdW-DF2": 2.0, "PBE0-D3(BJ)": 2.25, "r²SCAN": 2.15}, "r²SCAN+rVV10": {"zero-point_energy_above_the_free_gas's_eV": 0.06, "gas's_wavenumbers_per_cm": [160, 200, 240, 270, 340, 1370], "gas's_bonds_Å": [1.254], "nearest_contacts_Å": "O···O 2.27, O···In 2.28, O···In 2.38, O···O 2.42, O···O 2.57, O···O 2.58", "gas's_Bader_charge": -0.31, "gas's_share_of_its_free_spin": 0.83, "from_its_centre_to_the_untouched_film's_nearest_atom_Å": 1.88, "film's_largest_move_Å": "O 0.55", "film's_strain_energy_eV": 0.7, "film's_bonds_changed": "none", "gas's_atoms_from_its_centre_Å": "O 0.30 0.54 0.09; O -0.30 -0.54 -0.09", "film's_atoms_within_4_Å_of_that_centre": "O -1.94 0.10 1.34; In -0.35 1.18 -2.11; O 2.10 -1.41 0.48; In 0.42 -2.26 1.24; O 1.23 -0.17 -2.37; O -1.45 -0.71 -2.38; O 1.67 1.56 1.80; In -0.57 0.92 2.78; O 1.01 2.59 -1.30; O 0.61 -0.88 2.89; O -1.02 2.71 1.22; O -2.02 2.18 -1.41; O -0.05 -3.23 -0.69; In 2.95 -0.94 -1.39; In -3.07 -1.04 -1.14; In 2.54 2.33 0.12; In 0.12 -2.16 -2.70; In -2.91 1.79 0.60; O -1.39 -3.03 1.82; In -2.73 -1.56 2.35; O 3.85 0.80 -0.58"}}, "cell 2": {"energy_above_the_free_gas_eV": {"r²SCAN+rVV10": 1.47, "rev-vdW-DF2": 1.64, "PBE0-D3(BJ)": 1.95, "r²SCAN": 1.84}, "r²SCAN+rVV10": {"zero-point_energy_above_the_free_gas's_eV": 0.05, "gas's_wavenumbers_per_cm": [140, 160, 200, 220, 250, 1520], "gas's_bonds_Å": [1.234], "nearest_contacts_Å": "O···O 2.50, O···O 2.52, O···O 2.53, O···In 2.65, O···O 2.67, O···O 2.68", "gas's_Bader_charge": -0.18, "gas's_share_of_its_free_spin": 0.91, "from_its_centre_to_the_untouched_film's_nearest_atom_Å": 0.96, "film's_largest_move_Å": "In 1.87", "film's_strain_energy_eV": 1.06, "part_of_that_which_stays_once_the_film_is_relaxed_without_the_gas_eV": 0.84, "film's_bonds_changed": {"broken": {"In–O": 6}, "made": {"In–O": 9}}, "gas's_atoms_from_its_centre_Å": "O -0.45 0.30 -0.29; O 0.45 -0.30 0.29", "film's_atoms_within_4_Å_of_that_centre": "O -1.87 -1.54 0.70; O 1.51 1.94 0.65; O 0.15 -1.22 -2.41; O -1.68 2.17 0.86; In -1.53 -2.09 -1.30; In -0.50 -1.76 2.29; O 0.77 2.08 -1.98; In 2.52 1.28 -1.01; O 2.81 -0.80 -0.87; In -0.51 3.14 -0.62; In -0.58 0.83 -3.10; O 1.47 -2.28 1.81; O -2.30 -0.35 -2.33; O 0.48 -0.05 3.26; In 2.04 1.10 2.64; O -1.84 2.35 -2.13; In -2.94 0.85 2.08; In 1.99 -2.28 -2.13; In -3.34 1.19 -1.26; O -0.31 -3.79 -0.63; O -2.08 -0.76 3.27; O -3.98 0.13 0.32"}}, "cell 3": {"energy_above_the_free_gas_eV": {"r²SCAN+rVV10": 1.52, "rev-vdW-DF2": 1.7, "PBE0-D3(BJ)": 1.97, "r²SCAN": 1.88}, "r²SCAN+rVV10": {"zero-point_energy_above_the_free_gas's_eV": 0.06, "gas's_wavenumbers_per_cm": [140, 170, 250, 310, 450, 1300], "gas's_bonds_Å": [1.266], "nearest_contacts_Å": "O···O 2.07, O···In 2.33, O···O 2.42, O···In 2.47, O···O 2.47, O···O 2.70", "gas's_Bader_charge": -0.36, "gas's_share_of_its_free_spin": 0.79, "from_its_centre_to_the_untouched_film's_nearest_atom_Å": 1.91, "film's_largest_move_Å": "O 0.36", "film's_strain_energy_eV": 0.69, "film's_bonds_changed": "none", "gas's_atoms_from_its_centre_Å": "O 0.09 -0.04 0.62; O -0.09 0.04 -0.62", "film's_atoms_within_4_Å_of_that_centre": "O 2.15 0.21 0.54; O -1.99 1.40 0.02; In -0.48 -2.37 -1.00; In -1.90 -0.21 1.82; O -2.12 -1.57 0.25; O 1.19 -1.28 -2.28; O 1.19 -2.74 0.23; O 0.70 2.81 0.91; In -2.82 -0.07 -1.34; In -0.67 2.98 -0.71; O 0.47 2.01 -2.38; In 2.71 -1.49 -0.75; O -0.73 -1.73 2.84; In 2.62 2.18 0.31; O -1.74 -1.62 -2.51; O -1.18 0.99 3.41; In 1.37 0.38 -3.48; In 0.15 2.53 2.88; In 3.00 -0.11 2.42"}}, "cell 4": {"energy_above_the_free_gas_eV": {"r²SCAN+rVV10": 0.24, "rev-vdW-DF2": 0.44, "PBE0-D3(BJ)": 0.59, "r²SCAN": 0.6}, "r²SCAN+rVV10": {"zero-point_energy_above_the_free_gas's_eV": 0.05, "gas's_wavenumbers_per_cm": [100, 160, 180, 220, 230, 1500], "gas's_bonds_Å": [1.237], "nearest_contacts_Å": "O···O 2.51, O···In 2.53, O···O 2.63, O···O 2.71, O···O 2.71, O···O 2.74", "gas's_Bader_charge": -0.16, "gas's_share_of_its_free_spin": 0.93, "from_its_centre_to_the_untouched_film's_nearest_atom_Å": 2.48, "film's_largest_move_Å": "O 0.22", "film's_strain_energy_eV": 0.12, "film's_bonds_changed": "none", "gas's_atoms_from_its_centre_Å": "O 0.47 -0.35 0.21; O -0.47 0.35 -0.21", "film's_atoms_within_4_Å_of_that_centre": "O -0.70 -2.09 -1.38; O 0.79 1.83 -1.80; In -1.73 1.26 1.79; O 0.09 2.28 1.60; O -2.22 -0.89 1.56; In -1.29 -2.56 0.64; O 2.69 1.17 0.72; In 1.49 2.72 -0.06; O 0.83 -0.21 3.01; O 0.76 -2.94 0.92; O -2.34 0.70 -2.23; O 2.65 -0.83 -1.87; In 3.45 -0.59 0.07; In 1.34 -2.63 -1.99; In 1.63 0.50 -3.20; In -1.01 2.35 -2.74; In 1.12 -2.24 2.80; In 2.18 1.43 2.73; O -3.60 1.09 0.83; In -1.50 -0.75 -3.50; O 3.02 -1.91 1.77"}}, "cell 5": {"energy_above_the_free_gas_eV": {"r²SCAN+rVV10": 0.35, "rev-vdW-DF2": 0.53, "PBE0-D3(BJ)": 0.82, "r²SCAN": 0.7}, "r²SCAN+rVV10": {"zero-point_energy_above_the_free_gas's_eV": 0.04, "gas's_wavenumbers_per_cm": [120, 160, 190, 210, 230, 1420], "gas's_bonds_Å": [1.245], "nearest_contacts_Å": "O···O 2.44, O···In 2.54, O···In 2.69, O···O 2.71, O···In 2.72, O···O 2.73", "gas's_Bader_charge": -0.24, "gas's_share_of_its_free_spin": 0.87, "from_its_centre_to_the_untouched_film's_nearest_atom_Å": 2.0, "film's_largest_move_Å": "O 0.66", "film's_strain_energy_eV": 0.31, "part_of_that_which_stays_once_the_film_is_relaxed_without_the_gas_eV": 0.08, "film's_bonds_changed": {"broken": {"In–O": 2}, "made": {"In–O": 3}}, "gas's_atoms_from_its_centre_Å": "O -0.18 -0.11 -0.59; O 0.18 0.11 0.59", "film's_atoms_within_4_Å_of_that_centre": "O 0.97 -2.24 -0.92; O 0.82 2.58 -0.50; In -1.40 -1.10 2.17; O -2.67 -0.87 0.46; In 0.07 1.89 -2.36; O 3.03 -0.18 -0.54; In -0.35 2.44 1.87; O -0.06 -2.63 1.73; O -1.78 0.92 2.47; O -1.91 1.06 -2.35; In 2.15 -1.01 -2.20; O 1.45 1.60 2.46; In 2.92 0.61 1.36; O 0.83 0.11 -3.25; In 2.02 -2.54 0.91; In -0.72 -3.34 -0.31; In -3.23 -0.74 -1.55; O -2.23 2.87 0.61; O 2.83 -1.27 2.29; In -3.56 1.07 1.24; O -2.22 -2.73 -1.75"}}}, "notes_on_the_results": {"doubts": ["At cell 1's lowest site, the gas has taken 0.3 of an electron, so it's partly an ion, which semilocal functionals tend to favour.", "At cell 3's lowest site, the gas has taken 0.4 of an electron, so it's partly an ion, which semilocal functionals tend to favour.", "At cell 3's lowest site, some of the gas's spin has passed to the film."]}, "run_times": ["r²SCAN+rVV10 relaxation and vibrations of the free gas, in VASP (2 atoms): 442 s on 16 vCPUs (AMD EPYC).", "single points in r²SCAN+rVV10, then rev-vdW-DF2, then r²SCAN, then PBE0-D3(BJ), in VASP, 14 runs (2 to 107 atoms): 340 to 26,628 s each on 16 vCPUs (AMD EPYC, Intel Xeon).", "r²SCAN+rVV10 relaxation of the film alone, in VASP, 14 runs (105 atoms): 476 to 4,882 s each on 16 vCPUs (AMD EPYC, Intel Xeon).", "the search for sites and paths with the learned potential PET-MAD-S 1.6, 5 runs (107 atoms): 8,812 to 12,871 s each on 16 vCPUs (AMD EPYC, Intel Xeon).", "r²SCAN+rVV10 relaxation of the gas at a site, in VASP, 14 runs (107 atoms): 1,604 to 5,588 s each on 16 vCPUs (AMD EPYC, Intel Xeon).", "r²SCAN+rVV10 search for the saddle at a top, in VASP, 23 runs (107 atoms): 2,598 to 27,239 s each on 16 vCPUs (AMD EPYC, Intel Xeon).", "r²SCAN+rVV10 relaxations from both sides of the highest top, in VASP, 5 runs (107 atoms): 8,626 to 15,523 s each on 16 vCPUs (AMD EPYC, Intel Xeon).", "single points in r²SCAN+rVV10, in VASP, 10 runs (105 atoms): 713 to 2,055 s each on 16 vCPUs (AMD EPYC, Intel Xeon).", "r²SCAN+rVV10 vibrations of the gas in the held film, in VASP, 10 runs (107 atoms): 3,276 to 5,102 s each on 16 vCPUs (AMD EPYC, Intel Xeon).", "single points in VASP, with no result as it passed its time limit, 2 runs: 28,804 s each on 16 vCPUs (AMD EPYC, Intel Xeon).", "single points in r²SCAN+rVV10, then rev-vdW-DF2, then r²SCAN, then PBE0-D3(BJ), in VASP, 2 runs (107 atoms): 13,296 to 17,623 s each on 32 vCPUs (Intel Xeon).", "a search for the saddle at a top, in VASP, with no result as it passed its time limit, 5 runs: 28,804 s each on 16 vCPUs (AMD EPYC, Intel Xeon).", "r²SCAN+rVV10 search for the saddle at a top, in VASP, 5 runs (107 atoms): 8,534 to 33,402 s each on 32 vCPUs (AMD EPYC, Intel Xeon)."]}